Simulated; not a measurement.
{"formula": "CaCu4P2", "space_group": "P4_2/mnm", "property": "plasma frequency and Fermi velocity", "method": {"name": "r²SCAN", "program": "The DFT code and BoltzTraP2 26.3.1", "known_error": "In our tests on 28 metals, its plasma frequencies missed the measured ones by 13% in the median and were mostly too high, most of all in the magnets Fe and FeSn, at 1.7 and 2.6 times the measured."}, "notes": ["BoltzTraP2 interpolated the bands from 120 irreducible k-points. The sums over the Fermi surface are at 300 K, without spin–orbit coupling. The plasma frequency is Drude's, unscreened. All electrons are taken to have one mean free path λ, which isn't calculated. Correlations that make electrons heavier are left out."], "caution": "The crystal's structure or ground state is in some doubt; see the notes after the results.", "structure": {"cell": {"a": 7.256, "c": 3.769}, "sites": [["Ca", "2a", 0, 0, 0], ["Cu", "8i", 0.1639, 0.5834, 0], ["P", "4f", 0.2805, 0.2805, 0]], "relaxed_in": "r²SCAN", "starting_structure": "a calculated one from the Materials Project"}, "values": {"plasma_frequency_eV": 3.04, "rms_fermi_velocity_1e5_m_per_s": 5.52, "resistivity_times_mean_free_path_1e-16_ohm_m2": 31.0, "lowest_plasma_frequency_eV": 2.47, "highest_plasma_frequency_eV": 3.94, "resistivity_times_mean_free_path_along_best_axis_1e-16_ohm_m2": 18.9, "resistivity_times_mean_free_path_along_worst_axis_1e-16_ohm_m2": 45.7}, "ground_state": {"method": "r²SCAN", "program": "dft", "energy_above_hull_meV_per_atom": 0, "magnetic_order": "none"}, "notes_on_the_results": {"notes": ["The plasma frequency is 2.47 eV in the ab plane and 3.94 along c, with a root mean square of 3.04.", "The resistivity times λ is 45.7 × 10⁻¹⁶ Ω m² in the ab plane and 18.9 along c, with a harmonic mean of 31.0.", "The remaining notes are on the crystal's structure and ground state.", "Learned potentials relaxed some other structures of this formula and put them higher, and DFT didn't calculate them, so one may still be lower."]}, "run_times": {"this_property": ["r²SCAN single point with band energies (14 atoms, 216 k-points, bands at 54 k-points): 25 s on 4 vCPUs (AMD EPYC).", "r²SCAN single point with band energies, 2 runs (14 atoms, 216 k-points): 14 s (bands at 120 k-points) and 16 s (bands at 320 k-points) on 16 vCPUs (AMD EPYC).", "BoltzTraP2, band interpolation and Boltzmann transport, 2 runs (14 atoms, 6 bands): 8 s (54 irreducible k-points) and 8 s (120 irreducible k-points) on 4 vCPUs (AMD EPYC).", "Together these used 11 vCPU-minutes."]}}